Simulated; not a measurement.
{"what": "Modifying a surface, as before an etch: added N, on bare Cu(110)", "coverage": "12 N atoms in the cell, which is 16.7 per nm², or 3/2 for each (1×1) cell of the unreconstructed face", "series": "The coverage changes, through 1, 2, 4, 6, 8 and 12 in the cell.", "method": "Plane-wave PAW DFT in our DFT code, with a smooth cutoff centred on 570 eV, a Γ-centred 3×5 mesh, a dipole correction, and Gaussian smearing of 0.2 eV, extrapolated to zero. Slabs and gases were relaxed in r²SCAN+rVV10. RPBE and rev-vdW-DF2 are single points on the r²SCAN+rVV10 structures and lattice, and of those only rev-vdW-DF2 has dispersion. The cell keeps the untreated lattice, so a modified layer can be strained. Energies have no zero-point, thermal or spin–orbit terms, and none is a barrier. Each slab's energy had a search for lower electronic states, spin-polarised ones included. Each gas is the lowest of a few shapes, in each functional's own lowest spin, which needn't be the measured ground state.", "starting_surface": "Cu₆₄, over 71.7 Å². The slab was cut from the bulk crystal, with 8 atomic layers. The lowest 3 are held at the bulk's places.", "search": "Basin hopping with short anneals, on the learned potentials PET-MAD-XS and PET-MAD-S (1.6), which have no spin, tried 10,891 structures, with the added atoms on the surface, in its bonds and beneath it. From the lowest, 400 more were tried on another learned potential. In at least one round the lowest there didn't count, as part of its layer had come off or stood too high. The lowest structures at a lower coverage (repeated at other sites) and with other added elements were also tried here, first on a learned potential. The surface's own atoms could move, but none was added or lost. A structure didn't count if a molecule had come off, if two like added atoms had bonded, if one lay among the held atoms, or if it stood over 6 Å above the starting top. DFT calculated 20 of them and relaxed 9, with PET-MAD-S choosing the optimiser's steps. DFT ranked them without spin, apart from the few that had a search for lower states, and then tried 19 of the others again with spin. The lowest in this cell needn't be the real surface's form, nor one that it can reach.", "known_errors": "This kind's check against measurements passed for structures, and missed for energies and levels. In r²SCAN+rVV10, 25 bond lengths of adatoms on metals, Si and Ge were off by a mean 1.3% (0.03 Å), and the commonest site was right in all 30 layers, though for I on Ni(100) the lowest structure was a rebuilt one, and not the measured overlayer. It overbound H, O, Cl and I on metals by a mean 12% of the bond to the free atom (0.41 eV in 14 cases, against a mark of 8%), and by 28% in the four with a halogen. On those 14, rev-vdW-DF2 erred by 12% and RPBE by 5%. They take the lowest calculated coverage, which can be below the measured one. In r²SCAN+rVV10, eight changes of a work function, ionisation energy or electron affinity were off by a mean 38% (0.51 eV, against a mark of 25%), and 11 of 12 measured signs were right. The largest error was 87% (2.6 eV), for O on diamond, where the search found a rebuilt layer that the real surface needn't have. Against nine measured enthalpies of reactions among main-group gases, the bare electronic energies were off by a mean 2% (0.16 eV) in r²SCAN+rVV10, 8% in RPBE, 5% in rev-vdW-DF2 and 2% in HSE06. Against four of tungsten's fluorides, which also lack spin–orbit coupling, r²SCAN+rVV10 overbound by a mean 7% (0.9 eV). Removal energies haven't been checked against measurements, and aren't etch rates. They can jump by several eV between coverages, with how well the hole heals. Of about 1,600 whose remaining atoms another calculation also reached, a fifth were over 10% lower with the rest in its lowest known form. RPBE's removal energies can be far below the others'. In one test each on Si, TiN and HfO₂, relaxing the slabs in RPBE at its own volume raised them by 1, 5 and 19% (up to 0.65 eV), which closed under a fifth of that difference. A second search, twice as hard and from another seed, ended over 0.05 eV a cell above or below the first in 3 of 78 plain overlayers, and in 33 of 76 rebuilt layers. Those 33 differed by a median 3% of the mean reaction energy (0.04 eV), and four by over 10%. On the same structures and one k-point, VASP differed from our DFT code by a mean 0.7% in both 173 reaction energies (0.01 eV) and 100 removal energies (0.03 eV). Lower structures can still have been missed. A rebuilt layer's shift of levels depends on the structure that its search ended in, which all the methods share. In 76 such layers a second search moved it by a mean 22% (0.24 eV) in r²SCAN+rVV10, and by up to 2 eV, with a change of sign. It moved 78 plain overlayers' shifts by a mean 4%, and seven of those by 0.05 to 0.5 eV.", "doubts": ["Some of these results are doubtful; see the notes after them."], "lowest_structure_in_r²SCAN+rVV10": "Back bonds broken in the cell: 46. Added atoms that lie beneath a neighbour: 10. Atoms other than H, N, O, S and halogens that lie over 1.2 Å from the starting places that they best match: 6 Cu (up to 5.2 Å; 6 lifted by over 1.5 Å, and at most 4.8). New bonds among the surface's own atoms: 16 Cu–Cu.", "reaction_energies_eV (negative is downhill)": [{"reaction": "1/2 N₂(g) → N(surface)", "mean_from_the_starting_surface": {"r²SCAN+rVV10": 0.74, "RPBE": 1.33, "rev-vdW-DF2": 0.9}, "methods_on_its_sign": "they agree", "mean_from_8_to_12_in_the_cell": {"r²SCAN+rVV10": 1.19, "RPBE": 1.46, "rev-vdW-DF2": 1.24}}, {"reaction": "N(g) → N(surface)", "mean_from_the_starting_surface": {"r²SCAN+rVV10": -4.05, "RPBE": -3.73, "rev-vdW-DF2": -4.26}, "methods_on_its_sign": "they agree"}, {"reaction": "NH₃(g) → N(surface) + 3/2 H₂(g)", "mean_from_the_starting_surface": {"r²SCAN+rVV10": 1.74, "RPBE": 2.14, "rev-vdW-DF2": 1.74}, "methods_on_its_sign": "they agree"}], "taking_off_an_atom": {"about": "The energy to take one atom of the surface into the gas, alone or with ligands from within 5 Å. PET-MAD-S ranked up to 12 unlike atoms that have enough within that reach, mostly with only their own and the nearest others, and DFT relaxed what the easiest of those left behind. That had no further search, so each value is an upper bound on its reaction's energy in this cell. A lone atom was taken from a modified site. Bonds and moves are net changes, since a like atom can drop into the hole. Only these products were tried.", "from_this_surface": [{"leaves_as": "Cu(g)", "its_unpaired_electrons_in_r²SCAN+rVV10": 1, "energy_eV": {"r²SCAN+rVV10": 5.0, "RPBE": 3.49, "rev-vdW-DF2": 4.29}, "methods_on_the_sign": "they agree", "bonds_cut": {"Cu–Cu": 6, "Cu–N": 2}, "atoms_tried": 5, "largest_move_of_the_rest_Å": 0.27}], "from_the_starting_surface": [{"leaves_as": "Cu(g)", "its_unpaired_electrons_in_r²SCAN+rVV10": 1, "energy_eV": {"r²SCAN+rVV10": 4.51, "RPBE": 3.31, "rev-vdW-DF2": 3.91}, "methods_on_the_sign": "they agree", "bonds_cut": {"Cu–Cu": 7}, "atoms_tried": 3, "largest_move_of_the_rest_Å": 0.06}]}, "the_modified_layer": {"about": "All in r²SCAN+rVV10, as means over each group. For the surface's own atoms, two numbers are the values before and after the modification. Bonds are judged by distance. A back bond joins two of the starting surface's atoms, other than H and terminal groups, and counts as broken once it's 25% longer or another atom has gone into it. ICOHP (more negative for a stronger covalent bond, and not a bond energy) and the bond order ICOBI come from our DFT code's own, still provisional projection, and compare only between bonds of the same elements. Bader's charges are left out where their basins are in doubt. Löwdin's depend on the projection, and show only trends.", "added_atoms": [{"atoms": "6 N, bonded to 5 Cu, with at least one of those over 0.6 Å above it", "height_over_those_Å": 0.16, "Bader_charge_e": -1.32, "Löwdin_charge_e": -1.3, "N–Cu": {"length_Å": 1.842, "range_Å": [1.78, 1.9], "ICOHP_eV": -3.14, "ICOBI": 0.38}}, {"atoms": "4 N, bonded to 6 Cu, with at least one of those over 0.6 Å above it", "height_over_those_Å": 0.15, "Bader_charge_e": -1.32, "Löwdin_charge_e": -1.3, "N–Cu": {"length_Å": 1.884, "range_Å": [1.79, 2.24], "ICOHP_eV": -2.75, "ICOBI": 0.31}}, {"atoms": "2 N, bonded to 4 Cu", "height_over_those_Å": 0.63, "Bader_charge_e": -1.22, "Löwdin_charge_e": -1.23, "N–Cu": {"length_Å": 1.815, "range_Å": [1.78, 1.85], "ICOHP_eV": -3.57, "ICOBI": 0.47}}], "lowest_and_highest_added_atom_over_the_starting_top_Å": [-4.7, 3.52], "mean_distance_to_the_nearest_like_added_atom_Å": {"N": 3.56}, "the_surface's_atoms": [{"atoms": "6 Cu, bonded to 1 N of the added atoms", "rise_Å": 0.03, "Bader_charge_e": [0.01, 0.18], "change_of_Löwdin_charge_e": 0.15, "back_bonds_an_atom": {"before": 12.0, "kept": 12.0}, "kept_back_bonds": {"to": "Cu", "length_Å": [2.517, 2.563], "ICOHP_eV": [-0.82, -0.71], "ICOBI": [0.101, 0.094]}}, {"atoms": "22 Cu, bonded to 2 N of the added atoms", "rise_Å": 0.5, "Bader_charge_e": [0.0, 0.49], "change_of_Löwdin_charge_e": 0.43, "back_bonds_an_atom": {"before": 10.7, "kept": 8.6, "broken": 2.1, "new": {"Cu": 0.3}}, "kept_back_bonds": {"to": "Cu", "length_Å": [2.513, 2.648], "ICOHP_eV": [-0.84, -0.47], "ICOBI": [0.107, 0.062]}}, {"atoms": "6 lifted Cu, bonded to 2 N of the added atoms", "rise_Å": 3.48, "Bader_charge_e": [0.0, 0.57], "change_of_Löwdin_charge_e": 0.49, "back_bonds_an_atom": {"before": 8.7, "kept": 1.0, "broken": 7.7, "new": {"Cu": 4.3}}, "kept_back_bonds": {"to": "Cu", "length_Å": [2.504, 2.631], "ICOHP_eV": [-0.84, -0.46], "ICOBI": [0.121, 0.069]}}], "broken_back_bonds_in_the_cell": 46}, "levels_eV": {"work_function_before_and_after": {"r²SCAN+rVV10": [4.54, 5.26], "RPBE": [4.3, 4.97], "rev-vdW-DF2": [4.73, 5.41]}, "its_change": {"r²SCAN+rVV10": 0.72, "RPBE": 0.67, "rev-vdW-DF2": 0.68}}, "other_structures": {"others_that_r²SCAN+rVV10_relaxed_to_within_0.01_to_0.2_eV_a_cell": 1, "some_with_other_sites_or_bonds (which needn't be the next lowest)": [{"r²SCAN+rVV10_energy_above_this_one_eV_a_cell": 0.23, "added_atoms": "6 N bonded to 6 Cu, with at least one of those over 0.6 Å above it; 4 N bonded to 4 Cu; 2 N bonded to 5 Cu, with at least one of those over 0.6 Å above it. Broken bonds of the surface's own: 30. New ones: 5."}]}, "structure": {"about": "Relaxed in r²SCAN+rVV10, in Cartesian Å, and without its 8 deepest atoms.", "cell": [[10.07, 0.0, 0.0], [0.0, 7.121, 0.0], [0.0, 0.0, 28.0]], "added": ["N 2.64 1.78 14.25", "N 2.64 5.34 14.25", "N 9.93 1.78 11.77", "N 9.94 5.34 11.76", "N 5.09 5.34 11.45", "N 5.08 1.78 11.45", "N 2.30 1.78 8.92", "N 2.31 5.34 8.91", "N 7.69 1.78 8.81", "N 7.69 5.34 8.81", "N 0.02 1.78 6.02", "N 0.02 5.34 6.02"], "others": ["Cu 2.64 3.56 14.29", "Cu 2.64 7.12 14.29", "Cu 1.22 1.78 13.06", "Cu 1.23 5.34 13.05", "Cu 3.82 5.34 12.83", "Cu 3.82 1.78 12.82", "Cu 9.85 3.56 11.81", "Cu 9.85 0.00 11.81", "Cu 5.16 3.56 11.45", "Cu 5.16 0.00 11.45", "Cu 1.18 1.78 10.40", "Cu 1.18 5.34 10.39", "Cu 8.77 1.78 10.32", "Cu 8.77 5.34 10.31", "Cu 3.77 1.78 10.08", "Cu 3.78 5.34 10.08", "Cu 6.25 5.34 9.99", "Cu 6.24 1.78 9.99", "Cu 2.53 0.00 8.64", "Cu 2.53 3.56 8.64", "Cu 7.49 0.00 8.56", "Cu 7.49 3.56 8.56", "Cu 5.00 0.00 8.49", "Cu 5.00 3.56 8.49", "Cu 1.29 1.78 7.36", "Cu 1.29 5.34 7.36", "Cu 8.75 1.78 7.29", "Cu 8.75 5.34 7.29", "Cu 3.80 5.34 7.15", "Cu 3.80 1.78 7.15", "Cu 6.22 5.34 7.13", "Cu 6.22 1.78 7.13", "Cu 0.00 0.00 5.87", "Cu 0.00 3.56 5.87", "Cu 2.57 0.00 5.85", "Cu 2.57 3.56 5.85", "Cu 5.02 7.12 5.83", "Cu 5.02 3.56 5.83", "Cu 7.48 0.00 5.83", "Cu 7.48 3.56 5.83", "Cu 3.78 5.34 4.52", "Cu 3.78 1.78 4.52", "Cu 6.29 5.34 4.52", "Cu 6.29 1.78 4.52", "Cu 8.81 5.34 4.52", "Cu 8.81 1.78 4.52", "Cu 1.26 5.34 4.52", "Cu 1.26 1.78 4.52", "Cu 2.52 3.56 3.26", "Cu 2.52 0.00 3.26", "Cu 5.04 3.56 3.26", "Cu 5.04 0.00 3.26", "Cu 7.55 3.56 3.26", "Cu 7.55 0.00 3.26", "Cu 0.00 3.56 3.26", "Cu 0.00 0.00 3.26"]}, "notes_on_the_results": {"doubts": ["An added atom is bonded to a held one, so the slab is thin for this layer."]}, "run_times": ["r²SCAN+rVV10 relaxation of the starting surface in our DFT code, with other functionals' single points (64 atoms): 1,625 s on 16 vCPUs (AMD EPYC).", "r²SCAN+rVV10 relaxations of a gas in our DFT code, with other functionals' single points, 5 runs (1 to 4 atoms): 29 to 352 s each on 8 vCPUs (AMD EPYC, Intel Xeon).", "relaxations with the treatment undone, on the learned potential PET-MAD-S (1.6): 36 s on 32 vCPUs (AMD EPYC 9755).", "r²SCAN+rVV10 relaxations of the surfaces that products leave behind, in our DFT code, with other functionals' single points, 2 runs (63 to 75 atoms): 877 to 1,667 s each on 32 vCPUs (AMD EPYC, AMD EPYC 9755).", "basin hopping on the learned potentials PET-MAD-XS and PET-MAD-S (1.6), 2 runs (76 atoms): 1,450 to 2,212 s each on 16 vCPUs (AMD EPYC).", "random changes to structures, with no calculation, 2 runs: 7 to 8 s each on 4 vCPUs (AMD EPYC).", "relaxations with a learned potential, and not DFT, 5 runs (76 atoms): 2 to 43 s each on one shared H100.", "r²SCAN+rVV10 relaxations of a coverage's candidates in our DFT code, with other functionals' single points, 2 runs (76 atoms): 6,163 to 6,875 s each on 32 vCPUs (Intel Xeon, Intel Xeon 6975P-C)."]}